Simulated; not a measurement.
{"formula": "TlCuPaSe3", "space_group": "Cmcm", "property": "relaxed structure and formation energy", "method": {"name": "r²SCAN+rVV10", "program": "dft", "known_error": "On compounds of Pa to Cm in our tests, with or without rVV10, it missed over 50 measured formation enthalpies by 0.07 to 0.08 eV per atom and 147 volumes by 2.2% on average. Its competing phases and elements may have used any of our builds. Put on one zero, their energies agreed within 0.13 meV per atom in nine of ten, but about one magnetic run in fifty ended in another state."}, "notes": ["A learned potential took the relaxation's first steps, and DFT finished it. No distortion of lower symmetry was looked for, except any that an order of spins or orbitals brings, so the crystal may be unstable against one.", "The values with spin–orbit coupling rest on a further run, with no atom moved and the spins started along c. All the others leave it out. With Pa to Cm we haven't tested the coupling's effect on the formation energy against measurement, and it can differ much between functionals and between programs.", "The hull is built from a list of measured and predicted phases of these elements, in the same method. Most of those were relaxed by a learned potential and then loosely by DFT, which in a few left the potential's cell as it was.", "In our tests the cohesive energies of 22 transition metals missed by 0.4 eV per atom on average, and a compound carries its elements' errors in proportion.", "In our tests the cohesive energies of Th to Cm missed by up to 1 eV per atom.", "Without spin–orbit coupling, which lowers free atoms of Tl, Pb, Bi and Po, the cohesive energy is too high.", "A label such as Se1 counts that element's sites, in the structure's order.", "The formation energy is relative to hcp Tl, fcc Cu, tetragonal Pa and trigonal Se.", "Our list of phases has no other structure of this formula, so none was compared.", "Few compounds of Pa have been made, so a missing competing phase is likelier than usual.", "A partly filled 5f shell has several states in r²SCAN, and a calculation can end in one that is up to 0.1 eV per atom above the lowest, with another gap and another ranking of the magnetic orders.", "The moments on protactinium are the spins alone, without the orbital moment, which opposes the spin and is usually as large or larger. The real moments on protactinium, and their order, may be quite different, or they may vanish.", "Protactinium has no stable isotope, so this crystal is radioactive.", "Its gap is called direct or indirect in the zone of the magnetic cell, which is twice as large as the crystal's primitive cell and folds its bands. r²SCAN puts the filled 5f levels of protactinium too high and the empty ones too low, so the real gap may be much wider than r²SCAN's.", "With spin–orbit coupling a gap in r²SCAN+rVV10 is usually too narrow, so it needn't be nearer the real one than the gap without.", "r²SCAN+rVV10 can choose the wrong magnetic order, or give one to a crystal that really has none."], "caution": "Some of these results are doubtful; see the notes after them.", "values": {"formation_energy_eV_per_atom": -1.048, "energy_above_hull_meV_per_atom": 0, "cohesive_energy_eV_per_atom": 4.62, "band_gap_eV": 0.68, "gap_is_direct": true, "least_direct_gap_eV": 0.68, "density_g_per_cm3": 7.75, "volume_Å3_per_atom": 26.27, "magnetic_order": "antiferromagnetic", "kind_of_order_is_decided_in_this_method": true, "net_moment_μB_per_formula_unit": 0.0, "formation_energy_with_spin_orbit_eV_per_atom": -1.019, "band_gap_with_spin_orbit_eV": 0.46, "dimensions_of_bonding": 3, "is_polar": false, "nearest_neighbours_Å": {"Cu–Se": 2.44, "Pa–Se": 2.84, "Tl–Se": 3.32}, "neighbours": {"Tl": "8 Se (2 at 3.32, 4 at 3.35 and 2 at 3.75 Å) and 2 Cu at 3.71 Å", "Cu": "4 Se (2 at 2.44 and 2 at 2.51 Å) [CuSe₄ tetrahedron]", "Pa": "6 Se (2 at 2.84 and 4 at 2.87 Å) [PaSe₆ octahedron]", "Se1": "2 Cu at 2.51 Å (110° apart), 2 Pa at 2.84 Å and 2 Tl at 3.32 Å", "Se2": "1 Cu at 2.44 Å, 2 Pa at 2.87 Å and 3 Tl (2 at 3.35 and 1 at 3.75 Å)"}, "shortest_distances_of_other_pairs_Å": {"Cu–Pa": 3.42}, "lowest_mixture_of_other_formulas": [{"formula": "TlPa2Se5", "space_group": "I4/mcm", "share_of_atoms": 0.444, "formation_energy_eV_per_atom": -1.406, "structure_is_from": "Alexandria"}, {"formula": "TlCuPaSe4", "space_group": "P2_1/m", "share_of_atoms": 0.259, "formation_energy_eV_per_atom": -0.956, "structure_is_from": "Alexandria"}, {"formula": "Tl4PaSe4", "space_group": "C2/m", "share_of_atoms": 0.167, "formation_energy_eV_per_atom": -0.884, "structure_is_from": "Alexandria"}, {"formula": "Cu", "share_of_atoms": 0.13}], "energy_above_that_mixture_meV_per_atom": -28}, "structure": {"cell": {"a": 4.121, "b": 14.244, "c": 10.742}, "sites": [["Tl", "4c", 0, 0.2518, 0.25], ["Cu", "4c", 0, 0.535, 0.25], ["Pa", "4a", 0, 0, 0], ["Se", "4c", 0, 0.9342, 0.25], ["Se", "8f", 0, 0.3682, 0.5629]], "relaxed_in": "r²SCAN+rVV10", "before_relaxation": {"source": "a calculated one from the Open Quantum Materials Database", "space_group": "Cmcm", "cell": {"a": 4.069, "b": 15.011, "c": 10.69}, "sites": [["Tl", "4c", 0, 0.2452, 0.25], ["Cu", "4c", 0, 0.5306, 0.25], ["Pa", "4a", 0, 0, 0], ["Se", "4c", 0, 0.9327, 0.25], ["Se", "8f", 0, 0.374, 0.5641]]}}, "notes_on_the_results": {"notes": ["Through its 8 Se, Tl shares faces with 2 Tl, edges with 4 Tl, 3 Cu and 6 Pa, and corners with 4 Cu and 4 Pa. Through its 4 Se, Cu shares edges with 3 Tl and 4 Pa, and corners with 4 Tl and 2 Cu (Cu–Se–Cu 110°). Through its 6 Se, Pa shares edges with 6 Tl, 4 Cu and 2 Pa, and corners with 4 Tl and 2 Pa (Pa–Se–Pa 142°).", "The relaxed crystal is itself among the listed phases, one built by analogy with a form of TlCuThSe₃.", "Against the structure on which the magnetic orders were first compared, the lowest one's relaxation strains the crystal by up to 3.0%.", "Spin–orbit coupling changes the gap by at most a third, and on average narrows the direct gaps by under a third of the least one, so the bands are taken not to be inverted by it. Its band edges weren't searched for again with spin–orbit coupling, so its gap with that may be too wide."]}, "run_times": {"relaxation_and_ground_state": ["The learned potential PET-MAD, first guess at the structure, which DFT may not use (12 atoms): 16 s on 4 vCPUs (AMD EPYC).", "r²SCAN+rVV10 single point, 2 runs (12 atoms): 20 s (120 k-points, light settings) and 53 s (48 k-points, spin-polarised) on 4 vCPUs (Intel Xeon).", "r²SCAN+rVV10 single point, 13 runs (spin-polarised, light settings): from 8 s (12 atoms, 108 k-points) to 2.4 min (24 atoms, 90 k-points) on 16 vCPUs, summing to 8.0 min.", "r²SCAN+rVV10 relaxation, 4 runs (spin-polarised): from 19 s (12 atoms, 120 k-points, 6 steps) to 57 s (24 atoms, 36 k-points, 7 steps) on 16 vCPUs (AMD EPYC), summing to 2.4 min.", "r²SCAN+rVV10 single point with band energies, 4 runs (24 atoms, spin-polarised): from 20 s (20 k-points, bands at 14 k-points) to 1.7 min (72 k-points, bands at 89 k-points) on 16 vCPUs (AMD EPYC), summing to 4.1 min.", "r²SCAN+rVV10+SOC single point with band energies (24 atoms, 20 k-points, bands at 14 k-points): 76 s on 16 vCPUs (AMD EPYC).", "Together these used 4.3 vCPU-hours."]}}